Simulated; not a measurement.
{"property": "capture of carriers at a defect's level", "host": "monoclinic HfO₂", "formula": "HfO2", "space_group": "P2_1/c", "defect": "N on a site of O next to Y on a site of Hf", "symbol": "N_O–Y_Hf", "level": "(0/-1)", "lies_on": "site 1 of O's 2 kinds (4 Hf at a mean 2.20 Å in the crystal)", "method": "Every value is calculated by DFT, and not measured, in our plane-wave PAW DFT code. Each is under its method's name: the screened hybrid HSE06; DD-r²SCAN, which is r²SCAN with a share of 1/ε∞ = 0.22 of unscreened exact exchange; the middle-range hybrid HISS; or plain r²SCAN, whose gap is too narrow. The cell has 144 sites, on r²SCAN's lattice, with one mean-value k-point and smooth cutoffs centred on 510 eV (HSE06 and HISS) and 540 eV (DD-r²SCAN and r²SCAN). Each charge's start came from a search of many sites, shapes and spins in r²SCAN and HSE06, on an earlier build. HSE06 relaxed those starts. To find two states that a downhill path joins, one charge's structure is then given the other charge and relaxed. Each method relaxed both states at those spins, and followed each along the line through the minima, with closed shells kept unpolarised. Lower electronic states were searched for at both minima's structures, and not at the other points. The points take a looser SCF tolerance than the default, which moved a test's energy by under 0.2 meV. Where the carrier leaves its orbital on the defect, the difference of the two curves is extended as a straight line. Levels have Kumagai and Oba's correction (Phys. Rev. B 89, 195205), and count from that method's own band edges. The ions beyond the cell are added, as a second vibration that a point charge displaces, to the relaxation energies, Huang–Rhys factors, light, barriers and cross-sections. Cross-sections follow Alkauskas, Yan and Van de Walle (Phys. Rev. B 90, 075202), on each method's anharmonic curves. All take HSE06's electron–phonon coupling with the bands within 26 meV of the edge, uncorrected for the cell's charge, and a point charge's Sommerfeld factor at HSE06's harmonic mean mass. That analysis is by our own code. There is no spin–orbit coupling, dispersion term, vibrational entropy or narrowing of the gap by vibrations.", "lab_check": {"result": "This kind missed most of the marks that were set before it was compared with measurements. Only its levels passed. The figures are HSE06's, mostly for Si, Ge and GaN, and no gate oxide or silicon nitride was checked.", "levels": "Passed in HSE06 and DD-r²SCAN, and missed in the other two. 55 of 57 were found, and missed by 0.13 eV on average (10% of the gap), and by up to 0.67. DD-r²SCAN's missed by 0.13, HISS's by 0.18 and r²SCAN's by 0.28. Differences within a host missed by 0.14 eV, which is 90% of their mean size, though those over 0.2 eV had the right sign in 93% of pairs. The only three in oxides (Ga₂O₃ and ZnO) were all about 0.4 eV too shallow (34 to 71% of their depth). HSE06's gaps of GaN and AlN are 8% too narrow, and the other hybrids' 5 to 16% too wide. Oxides' gaps may be further off.", "relaxation_energies": "Missed. 20 were too large by 0.17 eV on average (53% of the measured mean), as an offset and not a factor, and the other hybrids' were larger still. In GaN about 0.07 eV of that comes from how the measured ones are defined. Changes within a host were good to 28%, and those over 0.1 eV had the right sign in 96% of pairs. Ten phonon energies were 37% too low, largely as they leave out the ions beyond the cell.", "light": "Missed. All 16 energies were too low, by 0.45 eV on average (17%; DD-r²SCAN's missed by 12% and HISS's by 11%) and by up to 1.3 in ZnO, though changes over 0.2 eV within a host all had the right sign. Ten widths in GaN were within 11% on average, but their order was unreliable.", "cross_sections": "Missed badly. 30 of 44 got a value. The 16 that release under three times their relaxation energy were off by a median factor of 10, and by up to 10⁵. The other 14 were off by a median factor of about 6,000, and by up to 10¹⁰ or more, nearly all too low, as were all 7 at attractive centres.", "barriers": "Missed. The cross-sections' own had a value for only 11, which missed by 0.02 eV on average, or as much as their size. Of the 16 classical barriers on the curves, 8 were under 0.1 eV, and the rest were 0.12 to 2.3 eV. So a high barrier or a small cross-section here doesn't show that the real capture is slow."}, "known_error": "A random sample, of 69 levels of 25 defects, was repeated in HSE06 in a cell about twice as large, at one k-point. In gaps over 2 eV the levels moved by 0.3% of the gap on average, the relaxation energies by 1.5% of their mean and the barriers by 5% of theirs. In narrower gaps those were 1.3%, 7% and 27%, the last mostly in a few cases. Cross-sections typically moved under twofold, but at worst by over 10⁵ (in Ge). By the later, fuller set of those repeats, about one in nine distances between the minima, and one in seven Huang–Rhys factors, moved by 10% or more. Searching 26 crossings in all coordinates changed their barriers by about 20% of their mean, and lowered 5 by over 0.1 eV. In a small cell, VASP's HSE06 repeated 172 sums of the two relaxation energies to 0.3% of their mean in the wider gaps, and to 0.5% in the narrower. In one more it ended in another electronic state, and was 55% higher. A barrier that rests on an extended curve is rough. Searching 61 defects again, with three times the random moves, found a lower state at 7 of their 183 stable charges (4%).", "definitions": "Q is the mass-weighted distance along the straight line from the higher charge's minimum (x = 0) to the lower's (x = 1). A charge's relaxation energy is its energy at the other's structure above its own minimum. Its phonon energy is from the cell's curvature along Q about that minimum, and its Huang–Rhys factor counts the phonons in its relaxation. A barrier on the curves is the least classical energy at which the two states meet, with the carrier at its band's edge. Tunnelling or a crossing off the line can make a real activation energy far lower, and a repulsive centre's field adds to it. Marcus's is (released − λ)²/4λ, for the mean relaxation energy λ, where the two are within twofold. A capture is inverted if it releases more than the final charge's relaxation energy. Light's energies are vertical ones, between the level and that band's edge. They're given where they lie in the gap and both charges keep the carrier on the defect, and don't show that it glows. A width is at half height, for a Gaussian. It takes one vibration along the line for all those in the cell, and so is narrower than they would give wherever soft and stiff ones both take part. A cross-section is for direct capture by many phonons alone, into one final structure, and is the coefficient over √(3kT/m), with the density-of-states mass. It leaves out capture through excited or hydrogen-like states, other vibrations, Auger capture and light, so a real one can be far larger. The carrier is taken to be in its band, though many oxides trap holes by themselves. A host's atom between the sites, with an empty site beside it, has sometimes just swung aside by about 1 Å, with its bonds whole. A small v is a vacancy.", "notes_with_values_in_HSE06_unless_they_name_another_method": ["In this host HSE06 traps a hole with no defect, about 0.11 eV from its band's edge. So a defect binds one only by as much as its level is deeper than that.", "Some of these results are doubtful; see the notes after them."], "band_gap_eV": {"HSE06": 5.72, "DD-r²SCAN": 6.58, "HISS": 6.58, "r²SCAN": 4.59}, "level_above_valence_band_eV": {"HSE06": 2.18, "DD-r²SCAN": 2.42, "HISS": 2.66, "r²SCAN": 1.21}, "distance_between_the_minima_u½Å": {"HSE06": 4.81, "DD-r²SCAN": 4.85, "HISS": 4.89, "r²SCAN": 4.73}, "longest_move_of_an_atom_Å": {"HSE06": 0.54, "DD-r²SCAN": 0.53, "HISS": 0.53, "r²SCAN": 0.53}, "part_of_each_relaxation_energy_from_ions_beyond_the_cell_eV": 0.28, "states": [{"charge": 0, "net_spin_μB": 0, "structure_in_HSE06": "One N lies 0.52 Å from a 4-fold site of O, with 1 O at 1.52 Å, 3 Hf at 2.10 to 2.29 Å and 1 Y at 2.44 Å. One Y lies on a 7-fold site of Hf, with 6 O at 2.16 to 2.35 Å and 1 N at 2.44 Å. Those two atoms are 2.44 Å apart.", "relaxation_energy_eV": {"HSE06": 2.53, "DD-r²SCAN": 2.6, "HISS": 2.93, "r²SCAN": 1.78}, "phonon_energy_meV": {"HSE06": 48, "DD-r²SCAN": 48, "HISS": 51, "r²SCAN": 44}, "Huang_Rhys_factor": {"HSE06": 50.0, "DD-r²SCAN": 52.0, "HISS": 55.0, "r²SCAN": 38.0}}, {"charge": -1, "net_spin_μB": 1, "structure_in_HSE06": "One N lies on a 4-fold site of O, with 3 Hf at 2.13 to 2.20 Å, 1 Y at 2.30 Å and 4 O at 2.31 to 2.74 Å. One Y lies on a 7-fold site of Hf, with 6 O at 2.17 to 2.35 Å and 1 N at 2.30 Å. Those two atoms are 2.30 Å apart.", "relaxation_is_a_rough_one_from_an_extended_curve_in": "HSE06, HISS and r²SCAN", "relaxation_energy_eV": {"HSE06": 3.98, "DD-r²SCAN": 4.02, "HISS": 4.43, "r²SCAN": 3.73}, "phonon_energy_meV": {"HSE06": 36, "DD-r²SCAN": 37, "HISS": 38, "r²SCAN": 36}, "Huang_Rhys_factor": {"HSE06": 110.0, "DD-r²SCAN": 100.0, "HISS": 110.0, "r²SCAN": 100.0}}], "electron_capture": {"reaction": "N_O–Y_Hf(0) + e⁻ → N_O–Y_Hf(-1)", "centre": "neutral", "energy_released_eV": {"HSE06": 3.54, "DD-r²SCAN": 4.16, "HISS": 3.92, "r²SCAN": 3.38}, "barrier_rests_on_an_extended_curve_in": "HSE06, DD-r²SCAN, HISS and r²SCAN", "barrier_on_the_curves_eV": {"HSE06": 0.02, "DD-r²SCAN": 0.0, "HISS": 0.02, "r²SCAN": 0.01}, "Marcus's_barrier_eV": {"HSE06": 0.01, "DD-r²SCAN": 0.05, "HISS": 0.0}, "emitted_light_eV": {"DD-r²SCAN": 0.13}, "no_cross_section": "No usable electron–phonon coupling was obtained."}, "hole_capture": {"reaction": "N_O–Y_Hf(-1) + h⁺ → N_O–Y_Hf(0)", "centre": "attractive", "energy_released_eV": {"HSE06": 2.18, "DD-r²SCAN": 2.42, "HISS": 2.66, "r²SCAN": 1.21}, "barrier_on_the_curves_eV": {"HSE06": 0.04, "DD-r²SCAN": 0.01, "HISS": 0.02}, "Marcus's_barrier_eV": {"HSE06": 0.09, "DD-r²SCAN": 0.06, "HISS": 0.07}, "absorbed_light_that_frees_the_carrier_eV": {"DD-r²SCAN": 6.45}, "no_cross_section": "No usable electron–phonon coupling was obtained."}, "agreement_between_methods": {"the_level_lies": {"in the gap's lower half": "HSE06, DD-r²SCAN, HISS and r²SCAN"}, "the_lower_barrier_on_the_curves_is": {"neither, within 0.05 eV or both too high": "HSE06, DD-r²SCAN and HISS", "the electron's": "r²SCAN"}, "the_electron's_capture_is": {"not inverted": "HSE06, HISS and r²SCAN", "inverted": "DD-r²SCAN"}, "the_hole's_capture_is": {"not inverted": "HSE06, DD-r²SCAN, HISS and r²SCAN"}, "range_of_λ_among_the_hybrids_as_percent_of_its_mean": 12}, "atoms_in_HSE06": {"orbital_that_takes_the_carrier": "By Löwdin's projections at x = 0.4 and one k-point, which can make like atoms differ, it has 46% on N1 (mostly p), 29% on O1 (mostly p), 6% on Y1 (mostly d) and 5% on Hf4 (mostly d), and 2% on the half of the atoms that is furthest from the defect.", "bonds_and_near_distances_that_change_most_Å_from_0_to_-1": ["O1–N1 1.519 → 2.308", "Hf4–O1 2.646 → 2.070", "Hf3–O1 2.969 → 3.514", "N1–Y1 2.444 → 2.302", "Hf2–O10 2.088 → 2.207", "O11–Hf4 2.058 → 2.165"], "columns": "atom | place at x = 0, in Å from the defect's middle | move to x = 1, in Å | moments at x = 0 and 1, in μB | Bader charges likewise", "nearest_atoms": ["N1 | -0.53 -0.78 -0.78 | 0.30 0.03 0.09 | 0.00 0.63 | -1.08 -1.38", "Y1 | 0.53 0.78 0.78 | 0.02 0.03 0.04 | 0.00 0.06 | 2.26 2.23", "O1 | -1.82 -1.19 -1.47 | -0.53 0.07 -0.04 | 0.00 0.15 | -0.95 -1.30", "Hf1 | -1.70 -1.88 0.57 | 0.02 0.08 -0.11 | 0.00 0.02 | 2.71 2.72", "O2 | 2.36 -0.31 1.16 | 0.02 0.00 0.00 | 0.00 0.00 | -1.37 -1.37", "Hf2 | -1.14 0.59 -2.36 | -0.06 -0.14 0.10 | 0.00 0.02 | 2.72 2.74", "O3 | 1.78 2.42 0.07 | -0.01 0.01 0.00 | 0.00 0.00 | -1.36 -1.37", "O4 | 1.33 1.50 2.78 | 0.01 0.00 0.03 | 0.00 0.01 | -1.36 -1.36", "O5 | -1.08 1.98 1.85 | 0.00 0.01 0.03 | 0.00 0.00 | -1.42 -1.42", "Hf3 | 0.95 -2.21 -1.80 | 0.03 0.00 0.00 | 0.00 0.02 | 2.75 2.74", "O6 | -0.58 -0.82 2.09 | -0.01 0.02 -0.01 | 0.00 0.01 | -1.41 -1.40", "O7 | -0.57 1.98 -0.91 | -0.03 -0.03 0.03 | 0.00 0.00 | -1.41 -1.41", "O8 | -0.57 -3.42 -0.76 | 0.00 0.03 -0.04 | 0.00 0.01 | -1.40 -1.40", "O9 | 0.40 -0.70 -3.27 | -0.03 -0.03 0.01 | 0.00 0.01 | -1.41 -1.41", "O10 | -0.08 1.98 -3.50 | -0.03 -0.03 0.04 | 0.00 0.00 | -1.41 -1.41", "Hf4 | -4.21 -2.27 -1.79 | 0.12 0.07 0.01 | 0.00 0.01 | 2.75 2.76", "O11 | -5.69 -3.33 -0.84 | 0.02 0.01 0.02 | 0.00 0.00 | -1.39 -1.41"]}, "curves_in_HSE06": {"columns": "x | Q in u½Å | the cell's energy in eV above its own minimum, of N_O–Y_Hf(0) | of N_O–Y_Hf(-1). Brackets mark a point that the curve leaves out, as one charge's electrons are changing their state there or before it, and a dash one that wasn't obtained.", "points": ["-0.50 | -2.40 | 2.658 | –", "-0.39 | -1.89 | 1.448 | –", "-0.28 | -1.34 | 0.636 | –", "-0.18 | -0.86 | 0.232 | (3.902)", "0.00 | 0.00 | 0.000 | (3.492)", "0.20 | 0.96 | 0.196 | 2.326", "0.40 | 1.92 | 0.643 | 1.261", "0.60 | 2.88 | 1.191 | 0.544", "0.80 | 3.84 | 1.740 | 0.136", "1.00 | 4.81 | 2.242 | 0.000", "1.20 | 5.78 | 2.739 | 0.157", "1.39 | 6.69 | (3.298) | 0.634", "1.57 | 7.52 | – | 1.441", "1.73 | 8.32 | – | 2.616"]}, "host_crystal": {"primitive_cell_Å": ["5.1136 0.0000 -0.0068", "0.0000 5.1816 0.0000", "-0.8647 0.0000 5.2237"], "supercell_matrix": [[-1, 2, -1], [1, 2, 1], [2, -1, -1]], "nearest_image_Å": 12.4, "means_over_directions_in_r²SCAN": {"optical_permittivity": 4.55, "static_permittivity": 17.6, "mean_longitudinal_optical_phonon_meV": 83}, "masses_of_one_band_and_valley_in_HSE06": {"electron": {"density_of_states": 1.6, "harmonic_mean": 1.3}, "hole": {"density_of_states": 3.1, "harmonic_mean": 2.7}}}, "notes_on_the_results": {"notes_with_values_in_HSE06_unless_they_name_another_method": ["N_O–Y_Hf(0) is never the lowest charge (a negative U), by at least 0.02 eV: +1 and -2 are equal at 2.06 eV from the valence band's edge, though their lowest states and its own aren't all on one kind of site.", "At the other charge's structure N_O–Y_Hf(0) has a lower electronic state than the one whose values are given: by 0.40 eV in HSE06 (net spin 2 μB), 0.59 eV in DD-r²SCAN (net spin 2 μB), 0.64 eV in HISS (net spin 2 μB) and 0.37 eV in r²SCAN (net spin 2 μB).", "This N_O–Y_Hf(-1) lies 0.10 eV above the lowest that was found at that charge, and so is metastable. The level between the two charges' lowest states is at 2.08 eV from the valence band's edge.", "N_O–Y_Hf(-1) is never the lowest charge (a negative U), by at least 0.04 eV: +1 and -2 are equal at 2.06 eV from the valence band's edge, though their lowest states and its own aren't all on one kind of site.", "In DD-r²SCAN the carrier changes its orbital on the defect between the minima. The curves keep to one orbital, so barriers beyond that change are less sure."]}, "run_times": ["HSE06 relaxation and search for lower electronic states in our DFT code, 4 runs (144 atoms): 31 to 44 s each on one H100.", "HSE06 in our DFT code: both charges' relaxations, the points of both curves, and the searches for lower electronic states (144 atoms): 343 s on one H100.", "HSE06 relaxation of the perfect supercell, and band edges in the primitive cell, in our DFT code (144 atoms): 19 s on one H200.", "HSE06 electron–phonon couplings with the band edges in our DFT code (144 atoms): 166 s on one H100.", "DD-r²SCAN in our DFT code: both charges' relaxations, the points of both curves, and the searches for lower electronic states (144 atoms): 430 s on one H100.", "DD-r²SCAN relaxation of the perfect supercell, and band edges in the primitive cell, in our DFT code (144 atoms): 17 s on one H200.", "HISS in our DFT code: both charges' relaxations, the points of both curves, and the searches for lower electronic states (144 atoms): 456 s on one H100.", "HISS relaxation of the perfect supercell, and band edges in the primitive cell, in our DFT code (144 atoms): 49 s on one H200.", "r²SCAN in our DFT code: both charges' relaxations, the points of both curves, and the searches for lower electronic states (144 atoms): 1,374 s on 32 vCPUs (Intel Xeon 6975P-C).", "r²SCAN relaxation of the perfect supercell, and band edges in the primitive cell, in our DFT code (144 atoms): 20 s on 32 vCPUs (AMD EPYC)."]}